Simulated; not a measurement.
{"material": "amorphous SiO₂/largely crystalline HfO₂ with an oxide layer of 50% Ca and 50% Ce, at 10.9×10¹⁴ cations/cm²", "family": "thinner and thicker dipole layers between amorphous silica and largely crystalline hafnia", "design": {"dopant": "Ca", "codopant": "Ce", "share": 50, "cations": 12}, "added_cations_1e14_per_cm2": {"Ca": 5.44, "Ce": 5.44}, "method": "Learned potentials made this structure. NEP89 quenched the two films, and PET-MAD relaxed them, and then, with every mass set to 25 u, melted the middle of the stack at 5000 K, held it at 3200 K for 4.5 ps, cooled it to 1400 K in 9 ps and then to 100 K, and relaxed it. r²SCAN at 500 eV (PAW, Γ point, dipole correction) then relaxed it for up to 12 steps, towards 0.12 eV/Å. Atoms tagged 0 stayed where the potentials put them, and those tagged 2 moved as one body. The undoped stacks' and crystalline oxides' values were calculated beforehand in the DFT code, with the same PAW files. A threshold shift is the vacuum step of a blank, which is the same stack with a layer of HfO₂, less this stack's. The blank's layer has as many cations as this one. What HSE06 adds to the blank is taken from a blank with eight. No cell was tested for whether bonds still join the silica to the hafnia.", "check_against_measurements": "At this dose the method failed its check. With La, Al and Y, mean shifts from the blank were 0.37 V off, where predicting no shift gives 0.29, though the three came out in the measured order. From the stack with no layer, which wasn't the check's zero, they were 0.20 V off. The measured values were interpolated or scaled from other doses, and the other elements and quantities are unchecked at this one. No measured shift was compared for Ca. No measured shift was compared for Ce.", "limits": "There is no silicon channel, gate metal or fixed charge, and the layer was put at the interface by hand. The potentials have no explicit long-range electrostatics. PET-MAD's energies favour large dipoles more than r²SCAN's do, so it probably exaggerates differences between layers. The slab's free faces can set its gap. The melt's height is fixed by an assumed volume for each oxide, which the added thickness mostly repeats.", "note": "This is one small glass. Its step scatters from glass to glass by 0.6 to 1.2 V, depending on the layer, so only the mean of many is a prediction. A state's shares are as the DFT code divides it among the atoms, and another division would give other shares.", "zero_of_the_shifts": "The blank only adds HfO₂ to HfO₂, which should shift nothing, yet its vacuum step lies 0.41 ± 0.05 V from that of the stack with no layer, for an unknown cause. So the zero of these shifts is unsure by about that much, and those from the blank were mostly more negative than the measured ones.", "threshold_shift_of_all_cells_V": {"mean": -0.842, "standard_error": 0.06, "cells": 122, "mean_from_the_stack_with_no_layer": -0.416}, "r2SCAN": {"vacuum_step_hafnia_less_silica_eV": -0.754, "slab_gap_eV": 1.461, "highest_filled_state_shares": {"O": 0.92, "Si": 0.03, "Hf": 0.01, "Ca": 0.01, "Ce": 0.03}, "lowest_empty_state_shares": {"O": 0.05, "Si": 0.0, "Hf": 0.0, "Ca": 0.0, "Ce": 0.94}, "threshold_shift_V": -1.168, "largest_force_left_eV_per_angstrom": 0.269, "dopants": {"Ca": {"effective_coordination_number": 5.19, "oxygen_bond_angstrom": 2.345, "share_of_its_oxygens_on_Si": 0.54, "share_of_its_oxygens_on_Hf": 0.39}, "Ce": {"effective_coordination_number": 4.63, "oxygen_bond_angstrom": 2.199, "share_of_its_oxygens_on_Si": 0.48, "share_of_its_oxygens_on_Hf": 0.32}}, "Si_O_Si_bridges": 38, "oxygens_on_one_Si": 20, "O_O_bonds": 0}, "structure_from_the_learned_potentials": {"cell_angstrom": [10.5, 10.5, 31.0], "elements": "O O O O O O Si O Si Si Si O O O O O Si Si Si O O O O O O Si Si Si O O O Si O O O O Si O O O O Si O O O O Si Si O O Si Si O O Si O O O O O Si Si Si Si O O O Si O O O Si O O Hf O O Hf Hf Hf O O O Hf O O O O Hf O O O Hf O O Hf O O O O Hf O Hf O O Hf O O O O O O Hf Hf Hf O Hf Hf O O O Hf Hf O Hf O O O Hf O Hf O O O O O O O O Hf Hf O O Hf Ca O O O Ca Ce Ce O O O O Ce O Ca Ce O O Ca O O O Ce O O Ca O O O Ce Ca", "tags": "010001100100101110101101100111011110100001101111011100001100000110101010222211121121122122122121222111221222211122111111122211121211212121222211111111111111111111111111111111", "positions_angstrom": [[2.609, 7.785, 8.528], [3.751, 5.198, 17.948], [5.663, 5.964, 8.745], [4.306, 8.141, 6.58], [8.296, 1.01, 6.417], [7.796, 6.964, 12.896], [6.268, 3.52, 11.428], [8.242, 5.737, 7.74], [5.286, 4.387, 8.679], [10.279, 9.84, 16.78], [10.488, 8.053, 6.694], [6.395, 3.799, 7.67], [4.714, 0.544, 10.65], [2.153, 3.563, 5.96], [5.522, 3.994, 12.76], [1.201, 9.674, 9.813], [2.062, 5.709, 11.327], [8.825, 5.439, 6.254], [1.231, 8.094, 9.402], [3.838, 4.085, 8.017], [7.57, 4.415, 11.09], [5.333, 3.632, 10.1], [0.274, 1.742, 6.25], [4.753, 3.878, 15.828], [3.181, 8.146, 14.812], [6.728, 1.001, 6.747], [0.624, 3.317, 6.494], [2.218, 8.816, 13.65], [7.59, 7.031, 10.026], [9.933, 3.525, 10.458], [6.477, 1.127, 8.375], [5.828, 0.248, 9.583], [7.251, 2.112, 14.438], [7.226, 10.137, 10.197], [9.267, 4.172, 13.069], [6.797, 8.0, 7.764], [0.814, 3.426, 9.637], [1.538, 8.068, 6.176], [9.853, 0.628, 8.444], [2.889, 5.972, 6.505], [6.051, 10.086, 6.323], [3.424, 4.186, 16.777], [1.269, 1.846, 9.845], [4.785, 4.361, 5.6], [9.707, 0.55, 10.957], [1.844, 4.521, 10.213], [6.894, 1.202, 13.165], [0.287, 0.542, 9.766], [9.567, 6.902, 5.956], [9.594, 6.011, 11.196], [8.421, 10.107, 11.266], [8.409, 7.125, 11.441], [9.976, 4.324, 5.924], [4.895, 9.647, 8.645], [7.15, 6.618, 8.557], [6.222, 2.207, 5.763], [3.394, 0.403, 17.226], [9.088, 8.631, 11.385], [7.487, 4.775, 5.491], [0.604, 3.731, 8.049], [3.409, 4.463, 6.483], [5.507, 8.925, 7.326], [6.265, 3.812, 6.049], [9.15, 4.476, 11.506], [3.328, 9.016, 12.421], [0.049, 7.833, 8.346], [3.374, 1.965, 14.57], [2.859, 7.511, 6.945], [9.249, 1.936, 20.459], [9.984, 9.557, 6.345], [7.976, 10.488, 12.798], [9.77, 0.587, 6.838], [8.813, 3.729, 23.495], [1.82, 8.98, 23.502], [7.063, 10.394, 23.98], [3.563, 1.334, 25.509], [0.072, 4.56, 21.736], [3.375, 8.936, 16.704], [2.006, 3.63, 21.342], [5.315, 2.481, 25.083], [5.162, 9.634, 15.965], [6.752, 7.965, 20.824], [3.568, 9.025, 25.46], [0.012, 0.525, 19.876], [8.779, 4.69, 15.96], [1.816, 6.258, 23.692], [7.066, 6.585, 25.504], [3.866, 2.738, 20.736], [7.065, 5.144, 23.979], [1.816, 3.73, 23.498], [3.504, 4.979, 21.913], [5.318, 3.727, 23.496], [3.564, 10.393, 23.984], [3.866, 7.866, 21.01], [8.815, 8.978, 23.498], [7.257, 6.226, 19.944], [0.066, 6.584, 25.507], [5.314, 1.006, 23.695], [7.065, 1.335, 25.505], [0.347, 2.898, 15.256], [0.078, 5.822, 19.932], [8.726, 4.72, 19.764], [8.814, 2.482, 25.08], [3.566, 3.776, 25.454], [0.024, 6.026, 17.993], [1.817, 7.729, 25.084], [1.815, 1.008, 23.694], [0.064, 1.336, 25.507], [3.567, 6.583, 25.505], [5.329, 5.513, 20.027], [6.755, 2.724, 20.862], [5.153, 0.026, 19.717], [0.065, 10.395, 23.983], [3.565, 5.144, 23.978], [9.005, 6.576, 16.944], [5.524, 0.45, 13.568], [5.312, 4.002, 21.374], [3.409, 6.327, 19.547], [7.123, 5.054, 21.892], [6.752, 1.612, 17.243], [8.817, 9.896, 19.715], [5.316, 7.73, 25.08], [1.815, 2.481, 25.082], [0.064, 9.026, 25.458], [5.266, 9.307, 21.294], [1.475, 7.216, 20.412], [0.077, 9.858, 21.734], [8.815, 1.005, 23.692], [2.051, 8.88, 21.334], [5.313, 8.978, 23.496], [8.585, 8.904, 21.352], [7.068, 10.243, 21.896], [5.316, 6.256, 23.69], [1.423, 1.979, 20.366], [7.063, 9.027, 25.455], [1.353, 9.423, 16.548], [7.065, 3.778, 25.456], [3.512, 10.284, 21.895], [0.062, 3.777, 25.454], [0.065, 5.145, 23.98], [8.816, 7.73, 25.083], [8.816, 6.257, 23.693], [9.149, 7.1, 20.676], [8.58, 3.53, 21.346], [7.314, 5.01, 14.144], [1.885, 4.812, 19.78], [7.37, 6.601, 18.061], [9.319, 8.598, 17.065], [3.553, 0.861, 12.538], [0.231, 4.986, 14.674], [5.278, 1.392, 15.876], [3.536, 7.813, 18.262], [1.867, 10.4, 13.898], [6.819, 2.018, 11.739], [10.36, 0.621, 17.851], [4.26, 8.127, 10.697], [1.643, 5.132, 12.778], [5.438, 8.565, 13.966], [3.324, 1.163, 19.302], [9.734, 6.816, 15.044], [5.801, 8.272, 11.695], [9.578, 8.77, 13.933], [1.842, 9.991, 19.688], [1.462, 7.124, 10.654], [0.968, 7.943, 13.301], [1.705, 1.341, 15.658], [2.81, 2.788, 17.342], [3.639, 6.067, 11.506], [7.205, 1.007, 19.45], [2.415, 4.902, 15.639], [9.835, 0.139, 15.429], [5.367, 6.298, 14.378], [3.93, 5.08, 13.932], [8.775, 2.264, 16.094]]}, "structure_after_r2SCAN": {"cell_angstrom": [10.5, 10.5, 31.0], "elements": "O O O O O O Si O Si Si Si O O O O O Si Si Si O O O O O O Si Si Si O O O Si O O O O Si O O O O Si O O O O Si Si O O Si Si O O Si O O O O O Si Si Si Si O O O Si O O O Si O O Hf O O Hf Hf Hf O O O Hf O O O O Hf O O O Hf O O Hf O O O O Hf O Hf O O Hf O O O O O O Hf Hf Hf O Hf Hf O O O Hf Hf O Hf O O O Hf O Hf O O O O O O O O Hf Hf O O Hf Ca O O O Ca Ce Ce O O O O Ce O Ca Ce O O Ca O O O Ce O O Ca O O O Ce Ca", "tags": "010001100100101110101101100111011110100001101111011100001100000110101010222211121121122122122121222111221222211122111111122211121211212121222211111111111111111111111111111111", "positions_angstrom": [[2.609, 7.785, 8.528], [3.38, 5.453, 18.021], [5.663, 5.964, 8.745], [4.306, 8.141, 6.58], [8.296, 1.01, 6.417], [7.92, 7.008, 12.932], [6.226, 3.506, 11.421], [8.242, 5.737, 7.74], [5.286, 4.387, 8.679], [10.03, 10.24, 16.64], [10.488, 8.053, 6.694], [6.395, 3.799, 7.67], [4.674, 0.656, 10.592], [2.153, 3.563, 5.96], [5.451, 3.935, 12.742], [1.184, 9.707, 9.806], [2.068, 5.769, 11.286], [8.825, 5.439, 6.254], [1.234, 8.129, 9.395], [3.838, 4.085, 8.017], [7.495, 4.472, 11.135], [5.318, 3.61, 10.082], [0.274, 1.742, 6.25], [4.332, 3.686, 16.155], [2.9, 8.27, 14.878], [6.728, 1.001, 6.747], [0.624, 3.317, 6.494], [2.133, 9.024, 13.627], [7.533, 7.045, 10.047], [9.827, 3.544, 10.387], [6.477, 1.127, 8.375], [5.785, 0.273, 9.562], [7.173, 2.135, 14.448], [7.133, 10.11, 10.222], [9.253, 4.209, 13.026], [6.797, 8.0, 7.764], [0.753, 3.437, 9.643], [1.538, 8.068, 6.176], [9.853, 0.628, 8.444], [2.889, 5.972, 6.505], [6.051, 10.086, 6.323], [3.029, 4.344, 16.951], [1.215, 1.868, 9.887], [4.785, 4.361, 5.6], [9.633, 0.59, 10.953], [1.767, 4.514, 10.272], [6.814, 1.224, 13.173], [0.246, 0.556, 9.787], [9.567, 6.902, 5.956], [9.566, 6.029, 11.138], [8.354, 10.137, 11.262], [8.423, 7.17, 11.425], [9.976, 4.324, 5.924], [4.895, 9.647, 8.645], [7.15, 6.618, 8.557], [6.222, 2.207, 5.763], [3.226, 0.811, 16.971], [9.043, 8.677, 11.321], [7.487, 4.775, 5.491], [0.604, 3.731, 8.049], [3.409, 4.463, 6.483], [5.507, 8.925, 7.326], [6.265, 3.812, 6.049], [9.098, 4.502, 11.469], [3.296, 9.057, 12.441], [0.049, 7.833, 8.346], [2.987, 2.618, 14.034], [2.859, 7.511, 6.945], [8.822, 2.37, 20.355], [9.984, 9.557, 6.345], [7.885, 10.501, 12.797], [9.77, 0.587, 6.838], [8.373, 4.172, 23.423], [1.38, 9.423, 23.43], [6.623, 10.837, 23.908], [3.123, 1.777, 25.437], [-0.361, 4.973, 21.689], [3.075, 9.25, 16.676], [1.579, 4.024, 21.28], [4.875, 2.924, 25.011], [4.969, 9.722, 16.013], [6.327, 8.422, 20.704], [3.128, 9.468, 25.388], [-0.428, 0.935, 19.798], [8.483, 5.125, 15.828], [1.376, 6.701, 23.62], [6.626, 7.028, 25.433], [3.443, 3.18, 20.636], [6.625, 5.586, 23.907], [1.376, 4.173, 23.426], [3.071, 5.422, 21.821], [4.878, 4.17, 23.424], [3.124, 10.836, 23.912], [3.428, 8.287, 20.975], [8.375, 9.421, 23.427], [6.861, 6.677, 19.838], [-0.374, 7.027, 25.435], [4.873, 1.449, 23.623], [6.625, 1.778, 25.433], [0.118, 3.237, 15.37], [-0.351, 6.253, 19.934], [8.307, 5.142, 19.705], [8.374, 2.924, 25.008], [3.126, 4.219, 25.382], [-0.367, 6.493, 18.001], [1.377, 8.172, 25.013], [1.375, 1.451, 23.622], [-0.376, 1.779, 25.435], [3.127, 7.026, 25.433], [4.945, 5.972, 19.978], [6.329, 3.15, 20.828], [4.705, 0.432, 19.622], [-0.375, 10.838, 23.911], [3.125, 5.586, 23.907], [8.727, 6.938, 16.813], [5.405, 0.535, 13.576], [4.892, 4.441, 21.304], [2.985, 6.69, 19.557], [6.699, 5.488, 21.822], [6.656, 1.8, 17.237], [8.407, 10.278, 19.642], [4.876, 8.173, 25.009], [1.375, 2.924, 25.011], [-0.376, 9.469, 25.386], [4.828, 9.725, 21.221], [1.049, 7.638, 20.389], [-0.356, 10.305, 21.659], [8.375, 1.448, 23.62], [1.622, 9.318, 21.274], [4.873, 9.421, 23.424], [8.147, 9.324, 21.297], [6.628, 10.684, 21.814], [4.876, 6.698, 23.618], [0.999, 2.358, 20.354], [6.622, 9.47, 25.383], [1.095, 9.79, 16.615], [6.625, 4.221, 25.385], [3.078, 10.722, 21.816], [-0.378, 4.22, 25.382], [-0.375, 5.588, 23.908], [8.376, 8.173, 25.012], [8.376, 6.7, 23.621], [8.711, 7.515, 20.676], [8.152, 3.959, 21.282], [7.15, 5.125, 13.962], [1.424, 5.213, 19.741], [7.103, 7.072, 17.971], [8.964, 9.031, 16.623], [3.499, 1.034, 12.425], [0.098, 5.267, 14.6], [5.235, 1.404, 15.89], [3.163, 8.148, 18.242], [2.08, 10.625, 14.013], [6.823, 2.023, 11.732], [9.93, 0.969, 17.752], [4.34, 8.11, 10.771], [1.666, 5.373, 12.793], [5.149, 8.48, 14.099], [2.87, 1.578, 19.214], [9.963, 7.109, 15.146], [5.795, 8.241, 11.901], [9.396, 8.962, 14.003], [1.417, 10.407, 19.601], [1.426, 7.167, 10.652], [0.772, 8.438, 13.141], [1.525, 1.721, 15.469], [2.196, 3.081, 17.59], [3.66, 6.075, 11.288], [6.792, 1.395, 19.486], [2.189, 5.028, 15.686], [9.852, 0.575, 15.246], [5.138, 6.17, 14.398], [3.754, 4.762, 14.027], [8.608, 2.557, 16.141]]}, "run_times": ["melt and quench of 2 cells with the learned potential PET-MAD, 64 runs (174 atoms): 2,897 to 6,172 s each on 4 vCPUs (AMD EPYC, Intel Xeon).", "r²SCAN relaxation, 128 runs (174 atoms): 492 to 6,508 s each on 16 vCPUs (AMD EPYC, Intel Xeon).", "HSE06 single point, 3 runs (174 atoms): 1,021 to 1,399 s each on 16 vCPUs (Intel Xeon)."]}